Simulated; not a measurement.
{"formula": "Ir3GeB", "space_group": "P2_1/m", "property": "relaxed structure and formation energy", "method": {"name": "r²SCAN", "program": "our DFT code", "known_error": "On alloys and other crystals with few anions or none in our tests, it missed measured formation enthalpies by 0.05 eV per atom and volumes by 1.5% on average. Its competing phases and elements may have used any of our builds. Put on one zero, their energies agreed within 0.13 meV per atom in nine of ten, but about one magnetic run in fifty ended in another state."}, "notes": ["A learned potential took the relaxation's first steps, and DFT finished it. No distortion of lower symmetry was looked for, except any that an order of spins or orbitals brings, so the crystal may be unstable against one.", "The values with spin–orbit coupling rest on a further run, with no atom moved. All the others leave it out. In our tests on six compounds, our DFT code and VASP differed by 0.01 eV per atom on average in the coupling's effect on the formation energy.", "The hull is built from a list of measured and predicted phases of these elements, in the same method. Most of those were relaxed by a learned potential and then loosely by DFT, which in a few left the potential's cell as it was.", "In our tests the cohesive energies of 22 transition metals missed by 0.4 eV per atom on average, and a compound carries its elements' errors in proportion.", "The states at the Fermi level are averaged over about 0.1 eV.", "A label such as Ir1 counts that element's sites, in the structure's order.", "Our list of phases has no other structure of this formula, so none was compared."], "structure": {"cell": {"a": 5.492, "b": 3.566, "c": 6.762, "beta": 99.23}, "sites": [["Ir", "2e", 0.0381, 0.25, 0.1642], ["Ir", "2e", 0.1933, 0.25, 0.5763], ["Ir", "2e", 0.5511, 0.25, 0.1497], ["Ge", "2e", 0.6667, 0.25, 0.6412], ["B", "2e", 0.2359, 0.25, 0.9128]], "relaxed_in": "r²SCAN", "before_relaxation": {"source": "a calculated one from the Alexandria database", "space_group": "P2_1/m", "cell": {"a": 5.545, "b": 3.603, "c": 6.784, "beta": 99.03}, "sites": [["Ir", "2e", 0.036, 0.25, 0.1634], ["Ir", "2e", 0.1911, 0.25, 0.5771], ["Ir", "2e", 0.5508, 0.25, 0.1504], ["Ge", "2e", 0.6673, 0.25, 0.6428], ["B", "2e", 0.2364, 0.25, 0.9127]]}}, "values": {"formation_energy_eV_per_atom": -0.156, "energy_above_hull_meV_per_atom": 99, "cohesive_energy_eV_per_atom": 6.44, "band_gap_eV": 0.0, "states_at_fermi_level_per_eV_per_atom": 0.35, "unenhanced_sommerfeld_coefficient_mJ_per_K2_per_mol_of_atoms": 0.82, "density_g_per_cm3": 16.77, "volume_Å3_per_atom": 13.07, "magnetic_order": "none", "formation_energy_with_spin_orbit_eV_per_atom": -0.135, "band_gap_with_spin_orbit_eV": 0.0, "states_at_fermi_level_with_spin_orbit_per_eV_per_atom": 0.37, "dimensions_of_bonding": 3, "is_polar": false, "nearest_neighbours_Å": {"Ir–B": 2.16, "Ir–Ge": 2.51}, "neighbours": {"Ir1": "3 B (1 at 2.16 and 2 at 2.34 Å), 2 Ge at 2.62 Å and 7 Ir at 2.66 to 2.93 Å", "Ir2": "1 B at 2.25 Å, 4 Ge (2 at 2.51, 1 at 2.57 and 1 at 2.99 Å) and 7 Ir (3 at 2.78, 2 at 2.84 and 2 at 2.93 Å)", "Ir3": "3 B (1 at 2.16 and 2 at 2.21 Å), 6 Ir at 2.66 to 2.84 Å and 2 Ge at 2.67 Å", "Ge": "8 Ir at 2.51 to 2.99 Å and 2 Ge at 3.01 Å", "B": "7 Ir at 2.16 to 2.34 Å"}, "lowest_mixture_of_other_formulas": [{"formula": "Ir2B", "space_group": "P2_1/m", "share_of_atoms": 0.6, "formation_energy_eV_per_atom": -0.202, "structure_is_from": "our own calculations"}, {"formula": "IrGe", "space_group": "Pnma", "share_of_atoms": 0.4, "formation_energy_eV_per_atom": -0.335, "structure_is_from": "the Materials Project"}], "energy_above_that_mixture_meV_per_atom": 99}, "notes_on_the_results": {"notes": ["The formation energy is relative to fcc Ir, diamond Ge and α-rhombohedral B.", "No lower state came from starting with parallel spins."]}, "run_times": {"relaxation_and_ground_state": ["The learned potential PET-MAD, first guess at the structure, which DFT may not use (10 atoms): 13 s on 4 vCPUs (AMD EPYC).", "Our DFT code, r²SCAN single point, 2 runs (10 atoms): 17 s (72 k-points, spin-polarised) and 20 s (240 k-points, light settings) on 4 vCPUs (Intel Xeon).", "Our DFT code, r²SCAN single point, 3 runs (10 atoms): from 7 s (240 k-points, spin-polarised, light settings) to 35 s (720 k-points) on 16 vCPUs (Intel Xeon), summing to 58 s.", "Our DFT code, r²SCAN relaxation (10 atoms, 280 k-points, 10 steps): 53 s on 16 vCPUs (Intel Xeon).", "Our DFT code, r²SCAN single point with band energies (10 atoms, 336 k-points, bands at 454 k-points): 14 s on 16 vCPUs (Intel Xeon).", "Our DFT code, r²SCAN single point with density of states (10 atoms, 150 k-points, 1,200-point k-mesh for the density of states): 26 s on 16 vCPUs (Intel Xeon).", "Our DFT code, r²SCAN+SOC single point with density of states (10 atoms, 150 k-points, 1,200-point k-mesh for the density of states): 44 s on 16 vCPUs (Intel Xeon).", "Together these used 55 vCPU-minutes."]}}